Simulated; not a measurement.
{"material": "Al₀.₁₂₅Ga₀.₈₇₅N/Al₀.₅₆₂₅Ga₀.₄₃₇₅N on GaN(10−10)", "family": "junctions of wurtzite nitrides and oxides", "design": {"substrate": "GaN", "face": "10-10", "first": "Al0.125Ga0.875N", "second": "Al0.5625Ga0.4375N"}, "junction": "Al₀.₁₂₅Ga₀.₈₇₅N/Al₀.₅₆₂₅Ga₀.₄₃₇₅N on GaN(10−10)", "substrate": "GaN", "face": "10-10", "method": "VASP. Each layer is strained to the substrate's lattice and relaxed in r²SCAN+rVV10. Its band edges are HSE06's, plus the shift that spin–orbit coupling gives the valence edge in r²SCAN. A superlattice of the two, relaxed in r²SCAN, lines them up. An alloy's conduction edge is the centre of its lowest unfolded valley.", "check_against_measurements": {"summary": "Against ten measured wurtzite junctions, all with GaN or ZnO as one side, changes in the barrier for holes were worse than predicting none. That comes from ScAlN on GaN, which missed a second-hand value (Jin et al., 2020, as quoted by Lonergan et al., 2026) by 0.79 eV. Our DFT code gives the same barrier within 0.01, and the cause is unchecked. Scandium was left out of these rules after that was seen. The other nine missed by 0.07 on average, where their measured barriers average only 0.11 and none is over 0.25, so they miss the bar too. Of four barriers for electrons, two came out at about half the measured value, and one at over twice it. Larger barriers are unchecked, and the gaps weren't scored.", "properties": {"barrier for electrons": {"bar": "missed, with only four measured junctions against the six needed, which were 0.18 eV off on barriers that average 0.33", "least_change_taken_as_resolved": "0.35 eV"}, "barrier for holes": {"bar": "missed, with an error in a change of 0.25 eV, or 0.09 without one junction with scandium, where predicting no change has 0.17 and the bar is half of that", "least_change_taken_as_resolved": "0.35 eV"}}, "failed": {"barrier for holes, counting one junction with scandium, which was then left out of the family": "an error in a change of 0.25 eV, against a bar of 0.09 and 0.17 for predicting no change"}}, "limits": "The atoms are at rest and the interfaces abrupt. Each layer is taken as coherent and uniform, whether or not it could be grown so. This method's gaps are mostly too small, by up to about 0.3 eV in cubic III–V compounds, 0.5 in cubic II–VI ones and 0.9 in ZnO, so it can close a narrow gap that is really open. An alloy's small cell can split its top valence bands without any strain, which lifts its valence edge. The small cell also mixes the valleys, so the conduction edge can lie 0.3 eV above the cell's lowest level, and is then uncertain by about 0.1.", "definition": "A barrier is the step in energy that a carrier meets in passing from the first layer into the second, as the mean of the superlattice's two interfaces. For electrons it is the second layer's conduction edge less the first's, and for holes the first layer's valence edge less the second's.", "barriers_eV": {"HSE06": {"electrons": 0.433, "holes": 0.267}, "HSE06 with spin–orbit coupling": {"electrons": 0.433, "holes": 0.267}}, "alignment_as_calculated": "of type I, with both carriers in the first layer, though its smaller barrier is near enough to zero for the method's error to change the type", "first_layer": {"material": "Al0.125Ga0.875N", "cell": "one special quasirandom structure of 32 atoms", "unstrained_a_by_Vegards_law_A": 3.172, "mean_strain_in_plane_percent": 0.41, "strain_along_growth_axis_percent": -0.27, "mean_tensile_stress_in_plane_GPa": 1.6, "mean_bond_lengths_A": {"Al–N": 1.899, "Ga–N": 1.949}, "band_gap_eV": {"HSE06": 3.417, "HSE06 with spin–orbit coupling": 3.418}, "HSE06_valleys_above_conduction_edge_eV": {"Γ": [0.0], "U": [2.02, 2.0, 2.02], "K": [2.81], "M": [3.0, 2.91, 3.0]}, "r2SCAN_splitting_of_top_two_valence_bands_by_strain_and_the_cells_low_symmetry_eV": 0.039, "structure_before_relaxing": {"cell_A": [[10.362, 0.0, 0.0], [0.0, 6.364, 0.0], [0.0, -3.182, 5.481]], "symbols": ["Al", "N", "Ga", "N", "Ga", "N", "Al", "N", "Ga", "N", "Ga", "N", "Ga", "N", "Ga", "N", "Ga", "N", "Ga", "N", "Ga", "N", "Ga", "N", "Ga", "N", "Ga", "N", "Ga", "N", "Ga", "N"], "positions_A": [[1.295, 0.0, 1.827], [3.238, 0.0, 1.827], [3.886, 1.591, 0.913], [0.648, 1.591, 0.913], [1.295, -1.591, 4.567], [3.238, -1.591, 4.567], [3.886, 0.0, 3.654], [0.648, 0.0, 3.654], [1.295, 3.182, 1.827], [3.238, 3.182, 1.827], [3.886, 4.773, 0.913], [0.648, 4.773, 0.913], [1.295, 1.591, 4.567], [3.238, 1.591, 4.567], [3.886, 3.182, 3.654], [0.648, 3.182, 3.654], [6.476, 0.0, 1.827], [8.419, 0.0, 1.827], [9.067, 1.591, 0.913], [5.829, 1.591, 0.913], [6.476, -1.591, 4.567], [8.419, -1.591, 4.567], [9.067, 0.0, 3.654], [5.829, 0.0, 3.654], [6.476, 3.182, 1.827], [8.419, 3.182, 1.827], [9.067, 4.773, 0.913], [5.829, 4.773, 0.913], [6.476, 1.591, 4.567], [8.419, 1.591, 4.567], [9.067, 3.182, 3.654], [5.829, 3.182, 3.654]]}, "structure_after_relaxing": {"cell_A": [[10.362, 0.0, 0.0], [0.0, 6.364, 0.0], [0.0, -3.182, 5.479]], "symbols": ["Al", "N", "Ga", "N", "Ga", "N", "Al", "N", "Ga", "N", "Ga", "N", "Ga", "N", "Ga", "N", "Ga", "N", "Ga", "N", "Ga", "N", "Ga", "N", "Ga", "N", "Ga", "N", "Ga", "N", "Ga", "N"], "positions_A": [[1.3, 0.0, 1.828], [3.205, -0.0, 1.865], [3.873, 1.584, 0.917], [0.676, 1.553, 0.935], [1.302, -1.588, 4.564], [3.26, -1.557, 4.544], [3.866, -0.0, 3.647], [0.67, 0.0, 3.615], [1.291, 3.182, 1.824], [3.24, 3.182, 1.824], [3.873, 4.78, 0.917], [0.676, 4.811, 0.935], [1.302, 1.588, 4.564], [3.26, 1.557, 4.544], [3.882, 3.182, 3.656], [0.654, 3.182, 3.659], [6.465, 0.0, 1.833], [8.416, -0.0, 1.826], [9.074, 1.586, 0.915], [5.827, 1.589, 0.917], [6.463, -1.582, 4.562], [8.422, -1.586, 4.563], [9.076, -0.0, 3.65], [5.769, 0.0, 3.653], [6.473, 3.182, 1.823], [8.431, 3.182, 1.82], [9.074, 4.778, 0.915], [5.827, 4.775, 0.917], [6.463, 1.582, 4.562], [8.422, 1.586, 4.563], [9.063, 3.182, 3.656], [5.836, 3.182, 3.656]]}}, "second_layer": {"material": "Al0.5625Ga0.4375N", "cell": "one special quasirandom structure of 32 atoms", "unstrained_a_by_Vegards_law_A": 3.137, "mean_strain_in_plane_percent": 1.89, "strain_along_growth_axis_percent": -1.1, "mean_tensile_stress_in_plane_GPa": 7.5, "mean_bond_lengths_A": {"Al–N": 1.909, "Ga–N": 1.96}, "band_gap_eV": {"HSE06": 4.117, "HSE06 with spin–orbit coupling": 4.117}, "HSE06_valleys_above_conduction_edge_eV": {"Γ": [0.0], "U": [1.51, 1.43, 1.51], "K": [1.95], "M": [2.57, 2.23, 2.56]}, "r2SCAN_splitting_of_top_two_valence_bands_by_strain_and_the_cells_low_symmetry_eV": 0.139, "structure_before_relaxing": {"cell_A": [[10.362, 0.0, 0.0], [0.0, 6.364, 0.0], [0.0, -3.182, 5.373]], "symbols": ["Al", "N", "Al", "N", "Ga", "N", "Al", "N", "Al", "N", "Ga", "N", "Ga", "N", "Al", "N", "Ga", "N", "Al", "N", "Al", "N", "Ga", "N", "Al", "N", "Ga", "N", "Al", "N", "Ga", "N"], "positions_A": [[1.295, 0.0, 1.791], [3.238, 0.0, 1.791], [3.886, 1.591, 0.895], [0.648, 1.591, 0.895], [1.295, -1.591, 4.477], [3.238, -1.591, 4.477], [3.886, 0.0, 3.582], [0.648, 0.0, 3.582], [1.295, 3.182, 1.791], [3.238, 3.182, 1.791], [3.886, 4.773, 0.895], [0.648, 4.773, 0.895], [1.295, 1.591, 4.477], [3.238, 1.591, 4.477], [3.886, 3.182, 3.582], [0.648, 3.182, 3.582], [6.476, 0.0, 1.791], [8.419, 0.0, 1.791], [9.067, 1.591, 0.895], [5.829, 1.591, 0.895], [6.476, -1.591, 4.477], [8.419, -1.591, 4.477], [9.067, 0.0, 3.582], [5.829, 0.0, 3.582], [6.476, 3.182, 1.791], [8.419, 3.182, 1.791], [9.067, 4.773, 0.895], [5.829, 4.773, 0.895], [6.476, 1.591, 4.477], [8.419, 1.591, 4.477], [9.067, 3.182, 3.582], [5.829, 3.182, 3.582]]}, "structure_after_relaxing": {"cell_A": [[10.362, 0.0, 0.0], [0.0, 6.364, 0.0], [0.0, -3.182, 5.374]], "symbols": ["Al", "N", "Al", "N", "Ga", "N", "Al", "N", "Al", "N", "Ga", "N", "Ga", "N", "Al", "N", "Ga", "N", "Al", "N", "Al", "N", "Ga", "N", "Al", "N", "Ga", "N", "Al", "N", "Ga", "N"], "positions_A": [[1.299, 0.01, 1.784], [3.228, 0.039, 1.798], [3.882, 1.594, 0.902], [0.634, 1.594, 0.942], [1.32, -1.591, 4.478], [3.307, -1.593, 4.463], [3.893, -0.001, 3.58], [0.669, -0.001, 3.56], [1.301, 3.174, 1.786], [3.223, 3.143, 1.801], [3.886, 4.77, 0.909], [0.698, 4.771, 0.947], [1.322, 1.594, 4.471], [3.296, 1.593, 4.425], [3.902, 3.183, 3.578], [0.66, 3.185, 3.558], [6.47, 0.009, 1.786], [8.439, 0.036, 1.756], [9.063, 1.597, 0.895], [5.797, 1.628, 0.892], [6.444, -1.59, 4.479], [8.373, -1.591, 4.507], [9.058, -0.002, 3.593], [5.812, -0.001, 3.628], [6.462, 3.173, 1.79], [8.38, 3.142, 1.757], [9.067, 4.765, 0.901], [5.861, 4.738, 0.896], [6.445, 1.59, 4.47], [8.36, 1.589, 4.467], [9.047, 3.182, 3.587], [5.832, 3.183, 3.591]]}}, "superlattice_before_relaxing": {"cell_A": [[10.362, 0.0, 0.0], [0.0, 6.364, 0.0], [0.0, 0.0, 21.705]], "symbols": ["Al", "N", "Ga", "N", "Ga", "N", "Al", "N", "Ga", "N", "Ga", "N", "Ga", "N", "Ga", "N", "Ga", "N", "Ga", "N", "Ga", "N", "Ga", "N", "Ga", "N", "Ga", "N", "Ga", "N", "Ga", "N", "Al", "N", "Ga", "N", "Ga", "N", "Al", "N", "Ga", "N", "Ga", "N", "Ga", "N", "Ga", "N", "Ga", "N", "Ga", "N", "Ga", "N", "Ga", "N", "Ga", "N", "Ga", "N", "Ga", "N", "Ga", "N", "Al", "N", "Al", "N", "Ga", "N", "Al", "N", "Al", "N", "Ga", "N", "Ga", "N", "Al", "N", "Ga", "N", "Al", "N", "Al", "N", "Ga", "N", "Al", "N", "Ga", "N", "Al", "N", "Ga", "N", "Al", "N", "Al", "N", "Ga", "N", "Al", "N", "Al", "N", "Ga", "N", "Ga", "N", "Al", "N", "Ga", "N", "Al", "N", "Al", "N", "Ga", "N", "Al", "N", "Ga", "N", "Al", "N", "Ga", "N"], "positions_A": [[1.3, -0.0, 1.828], [3.205, -0.0, 1.865], [3.873, 1.584, 0.917], [0.676, 1.553, 0.935], [1.302, 4.776, 4.564], [3.26, 4.807, 4.544], [3.866, -0.0, 3.647], [0.67, 0.0, 3.615], [1.291, 3.182, 1.824], [3.24, 3.182, 1.824], [3.873, 4.78, 0.917], [0.676, 4.811, 0.935], [1.302, 1.588, 4.564], [3.26, 1.557, 4.544], [3.882, 3.182, 3.656], [0.654, 3.182, 3.659], [6.465, -0.0, 1.833], [8.416, 6.364, 1.826], [9.074, 1.586, 0.915], [5.827, 1.589, 0.917], [6.463, 4.782, 4.562], [8.422, 4.778, 4.563], [9.076, 6.364, 3.65], [5.769, 0.0, 3.653], [6.473, 3.182, 1.823], [8.431, 3.182, 1.82], [9.074, 4.778, 0.915], [5.827, 4.775, 0.917], [6.463, 1.582, 4.562], [8.422, 1.586, 4.563], [9.063, 3.182, 3.656], [5.836, 3.182, 3.656], [1.3, 3.182, 7.308], [3.205, 3.182, 7.344], [3.873, 4.766, 6.396], [0.676, 4.735, 6.414], [1.302, 1.594, 10.043], [3.26, 1.625, 10.023], [3.866, 3.182, 9.126], [0.67, 3.182, 9.094], [1.291, 0.0, 7.303], [3.24, -0.0, 7.303], [3.873, 1.598, 6.396], [0.676, 1.629, 6.414], [1.302, 4.77, 10.043], [3.26, 4.739, 10.023], [3.882, 6.364, 9.135], [0.654, 0.0, 9.138], [6.465, 3.182, 7.312], [8.416, 3.182, 7.305], [9.074, 4.768, 6.394], [5.827, 4.771, 6.396], [6.463, 1.6, 10.041], [8.422, 1.596, 10.042], [9.076, 3.182, 9.13], [5.769, 3.182, 9.132], [6.473, 0.0, 7.302], [8.431, -0.0, 7.299], [9.074, 1.596, 6.394], [5.827, 1.593, 6.396], [6.463, 4.764, 10.041], [8.422, 4.768, 10.042], [9.063, 6.364, 9.135], [5.836, 0.0, 9.135], [1.299, 0.01, 12.742], [3.228, 0.039, 12.756], [3.882, 1.594, 11.86], [0.634, 1.594, 11.9], [1.32, 4.773, 15.436], [3.307, 4.771, 15.421], [3.893, 6.363, 14.538], [0.669, 6.363, 14.518], [1.301, 3.174, 12.744], [3.223, 3.143, 12.759], [3.886, 4.77, 11.867], [0.698, 4.771, 11.905], [1.322, 1.594, 15.429], [3.296, 1.593, 15.383], [3.902, 3.183, 14.536], [0.66, 3.185, 14.516], [6.47, 0.009, 12.744], [8.439, 0.036, 12.714], [9.063, 1.597, 11.853], [5.797, 1.628, 11.85], [6.444, 4.774, 15.437], [8.373, 4.773, 15.465], [9.058, 6.362, 14.551], [5.812, 6.363, 14.587], [6.462, 3.173, 12.748], [8.38, 3.142, 12.715], [9.067, 4.765, 11.859], [5.861, 4.738, 11.854], [6.445, 1.59, 15.429], [8.36, 1.589, 15.426], [9.047, 3.182, 14.545], [5.832, 3.183, 14.549], [1.299, 3.192, 18.116], [3.228, 3.221, 18.129], [3.882, 4.776, 17.234], [0.634, 4.776, 17.274], [1.32, 1.591, 20.809], [3.307, 1.589, 20.795], [3.893, 3.181, 19.911], [0.669, 3.181, 19.892], [1.301, 6.356, 18.118], [3.223, 6.325, 18.133], [3.886, 1.588, 17.241], [0.698, 1.589, 17.278], [1.322, 4.776, 20.802], [3.296, 4.775, 20.756], [3.902, 0.001, 19.909], [0.66, 0.003, 19.89], [6.47, 3.191, 18.117], [8.439, 3.218, 18.088], [9.063, 4.779, 17.227], [5.797, 4.81, 17.223], [6.444, 1.592, 20.811], [8.373, 1.591, 20.839], [9.058, 3.18, 19.925], [5.812, 3.181, 19.96], [6.462, 6.355, 18.122], [8.38, 6.324, 18.089], [9.067, 1.583, 17.233], [5.861, 1.556, 17.228], [6.445, 4.772, 20.802], [8.36, 4.771, 20.799], [9.047, 0.0, 19.919], [5.832, 0.001, 19.923]]}, "superlattice_after_relaxing": {"cell_A": [[10.362, 0.0, 0.0], [0.0, 6.364, 0.0], [0.0, 0.0, 21.705]], "symbols": ["Al", "N", "Ga", "N", "Ga", "N", "Al", "N", "Ga", "N", "Ga", "N", "Ga", "N", "Ga", "N", "Ga", "N", "Ga", "N", "Ga", "N", "Ga", "N", "Ga", "N", "Ga", "N", "Ga", "N", "Ga", "N", "Al", "N", "Ga", "N", "Ga", "N", "Al", "N", "Ga", "N", "Ga", "N", "Ga", "N", "Ga", "N", "Ga", "N", "Ga", "N", "Ga", "N", "Ga", "N", "Ga", "N", "Ga", "N", "Ga", "N", "Ga", "N", "Al", "N", "Al", "N", "Ga", "N", "Al", "N", "Al", "N", "Ga", "N", "Ga", "N", "Al", "N", "Ga", "N", "Al", "N", "Al", "N", "Ga", "N", "Al", "N", "Ga", "N", "Al", "N", "Ga", "N", "Al", "N", "Al", "N", "Ga", "N", "Al", "N", "Al", "N", "Ga", "N", "Ga", "N", "Al", "N", "Ga", "N", "Al", "N", "Al", "N", "Ga", "N", "Al", "N", "Ga", "N", "Al", "N", "Ga", "N"], "positions_A": [[1.302, 0.0, 1.838], [3.21, 0.001, 1.869], [3.885, 1.578, 0.912], [0.677, 1.549, 0.94], [1.308, 4.776, 4.568], [3.268, 4.807, 4.546], [3.873, -0.0, 3.649], [0.676, -0.0, 3.622], [1.293, 3.181, 1.824], [3.248, 3.18, 1.814], [3.885, 4.785, 0.92], [0.675, 4.815, 0.945], [1.309, 1.588, 4.566], [3.268, 1.557, 4.543], [3.888, 3.182, 3.652], [0.662, 3.182, 3.661], [6.468, 0.0, 1.822], [8.42, 6.365, 1.836], [9.066, 1.584, 0.914], [5.845, 1.584, 0.877], [6.467, 4.781, 4.557], [8.428, 4.778, 4.568], [9.081, 6.364, 3.656], [5.775, -0.0, 3.645], [6.476, 3.181, 1.803], [8.436, 3.18, 1.826], [9.067, 4.779, 0.921], [5.843, 4.779, 0.882], [6.468, 1.583, 4.555], [8.427, 1.586, 4.565], [9.067, 3.182, 3.659], [5.842, 3.182, 3.642], [1.307, 3.181, 7.306], [3.212, 3.179, 7.346], [3.879, 4.767, 6.402], [0.683, 4.736, 6.418], [1.309, 1.601, 10.05], [3.279, 1.632, 10.066], [3.874, 3.175, 9.127], [0.678, 3.18, 9.087], [1.298, 0.002, 7.307], [3.249, 0.003, 7.312], [3.879, 1.597, 6.396], [0.683, 1.628, 6.415], [1.309, 4.765, 10.036], [3.27, 4.735, 10.014], [3.889, 6.372, 9.147], [0.664, 0.004, 9.145], [6.47, 3.181, 7.309], [8.422, 3.179, 7.305], [9.079, 4.769, 6.4], [5.834, 4.773, 6.396], [6.468, 1.606, 10.06], [8.44, 1.599, 10.077], [9.08, 3.176, 9.128], [5.777, 3.179, 9.128], [6.479, 0.002, 7.307], [8.439, 0.003, 7.304], [9.08, 1.595, 6.393], [5.833, 1.592, 6.393], [6.467, 4.76, 10.044], [8.429, 4.767, 10.024], [9.067, 6.372, 9.141], [5.845, 0.004, 9.146], [1.296, 0.009, 12.734], [3.222, 0.038, 12.752], [3.867, 1.6, 11.866], [0.634, 1.598, 11.896], [1.314, 4.772, 15.433], [3.301, 4.771, 15.42], [3.887, 6.362, 14.537], [0.664, 6.363, 14.512], [1.298, 3.174, 12.744], [3.214, 3.144, 12.769], [3.873, 4.765, 11.866], [0.699, 4.768, 11.896], [1.315, 1.593, 15.427], [3.289, 1.592, 15.383], [3.897, 3.183, 14.539], [0.653, 3.184, 14.513], [6.465, 0.009, 12.754], [8.435, 0.037, 12.703], [9.072, 1.6, 11.852], [5.777, 1.631, 11.891], [6.439, 4.774, 15.441], [8.367, 4.774, 15.46], [9.053, 6.362, 14.545], [5.806, 6.363, 14.595], [6.459, 3.173, 12.766], [8.375, 3.144, 12.707], [9.074, 4.765, 11.852], [5.844, 4.735, 11.891], [6.44, 1.59, 15.434], [8.355, 1.59, 15.422], [9.041, 3.183, 14.54], [5.827, 3.183, 14.561], [1.292, 3.193, 18.119], [3.222, 3.224, 18.129], [3.876, 4.775, 17.23], [0.627, 4.775, 17.271], [1.313, 1.583, 20.802], [3.289, 1.584, 20.75], [3.886, 3.187, 19.911], [0.662, 3.183, 19.899], [1.294, 6.353, 18.114], [3.215, 6.321, 18.126], [3.879, 1.588, 17.242], [0.693, 1.59, 17.278], [1.314, 4.781, 20.809], [3.287, 4.779, 20.765], [3.895, -0.006, 19.899], [0.65, -0.002, 19.882], [6.465, 3.192, 18.119], [8.434, 3.222, 18.086], [9.058, 4.779, 17.22], [5.791, 4.808, 17.224], [6.44, 1.585, 20.793], [8.356, 1.589, 20.801], [9.054, 3.187, 19.925], [5.804, 3.183, 19.965], [6.455, 6.353, 18.117], [8.372, 6.322, 18.083], [9.061, 1.584, 17.232], [5.855, 1.557, 17.231], [6.44, 4.778, 20.8], [8.353, 4.773, 20.816], [9.042, -0.006, 19.912], [5.823, -0.002, 19.912]]}, "run_times": ["r²SCAN+rVV10 relaxation of a strained layer in VASP, 2 runs (32 atoms): 784 to 1,357 s each on 16 vCPUs (AMD EPYC).", "r²SCAN and HSE06 levels of a strained layer in VASP, 2 runs (32 atoms): 1,352 to 2,131 s each on 16 vCPUs (AMD EPYC, Intel Xeon).", "r²SCAN levels of a strained layer, without and with spin–orbit coupling, in VASP, 2 runs (32 atoms): 595 to 1,499 s each on 16 vCPUs (Intel Xeon).", "r²SCAN relaxation of the superlattice in VASP (128 atoms): 1,724 s on 60 vCPUs (AMD EPYC)."]}